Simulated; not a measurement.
{"formula": "Ni4IrPd3", "space_group": "I4/mmm", "property": "Bader charges", "method": {"name": "r²SCAN, with Bader's analysis of the density", "program": "our DFT code", "known_error": "In our tests on over 100 crystals, our DFT code's and VASP's mean charges of an element differed by 0.01 e in the median, and by about 0.3 e at most, in perchlorates, where our DFT code's match a calculation with all the electrons."}, "notes": ["Sites are numbered by element in the order of the structure's list, and are given only where an element's atoms differ by 0.05 e or more.", "A Bader charge is not an oxidation state: in a salt it's usually smaller, and in an alloy it also counts how the atoms share the space.", "Our own script averages the atoms' charges, and gives any maximum of the density on a bond between two like atoms of a non-metal or metalloid to those atoms.", "Electrons between the atoms, as in an electride, count as an atom's unless the density has a maximum there.", "The values leave out spin–orbit coupling.", "The remaining notes are on the crystal's structure and ground state.", "The magnetic orders were compared without spin–orbit coupling, which is strong on Ir, and can change which is lowest.", "r²SCAN can give a metal moments that are too large, or that the real one lacks, and can choose the wrong order."], "structure": {"cell": {"a": 3.824, "c": 14.068}, "sites": [["Ni", "8g", 0, 0.5, 0.1223], ["Ir", "2a", 0, 0, 0], ["Pd", "2b", 0, 0, 0.5], ["Pd", "4e", 0, 0, 0.2521]], "relaxed_in": "r²SCAN", "starting_structure": "a calculated one from the Alexandria database"}, "values": {"mean_charges_e": {"Ni": 0.3, "Ir": -0.4, "Pd": -0.26}, "charges_of_unlike_sites_e": {"Pd1": -0.23, "Pd2": -0.28}, "mean_basin_volumes_Å3": {"Ni": 10.5, "Ir": 16.5, "Pd": 14.8}}, "ground_state": {"method": "r²SCAN", "program": "our DFT code", "energy_above_hull_meV_per_atom": 72, "magnetic_order": "ferromagnetic"}, "run_times": {"this_property": ["Our DFT code, r²SCAN single point with Bader charges (8 atoms, 972 k-points, spin-polarised): 97 s on 4 vCPUs (AMD EPYC)."]}}